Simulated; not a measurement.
{"molecule": "ZrCpBr2", "what": "How dibromo(cyclopentadienyl)zirconium ionises, takes up an electron and breaks into ions, in the gas", "formula": "C5H5Br2Zr", "ligands": {"Cp": "cyclopentadienyl"}, "about": "Each species is calculated as one molecule in vacuum, in its lowest form found. Molecules are chosen to fill series, and some have never been made.", "series": ["The ions of MCpBr2, in the gas", "The ions of ZrBr2X, in the gas", "The ions of ZrCpX2, in the gas", "The ions of ZrCpBrₙ, in the gas", "Ions by the loss of Cp from MCpBr2, in the gas", "Ions by the loss of X from ZrBr2X, in the gas", "Ions by the loss of Cp from ZrCpX2, in the gas", "Ions by the loss of Cp from ZrCpBrₙ, in the gas", "Ions by the loss of Br from MCpBr2, in the gas", "Ions by the loss of Br from ZrBr2X, in the gas", "Ions by the loss of X from ZrCpX2, in the gas", "Ions by the loss of Br from ZrCpBrₙ, in the gas"], "method": {"program": "PySCF 2.15.1, with density fitting. Our own code converges most of its orbitals, by direct minimisation, moves the atoms, and does some of its sums in a faster order.", "structures": "Relaxed in ωB97X-D3(BJ) and def2-TZVP (def2-SVP on C and H past 12 atoms), with core potentials beyond Kr, and with diffuse s and p functions for an anion. Differences of its forces gave the harmonic vibrations. Hirshfeld's charges and spins rest on spherical, spin-restricted Hartree–Fock atoms in their ground configurations, with fractional fillings.", "search": "A neutral's shapes, conformers and spins were searched with the learned potential OrbMol-v2, and then with DFT. Each ion was relaxed in its likely spins, first in def2-SVP, from the neutral's structure, from forms that the potential proposed and, with up to 8 atoms, from stretched and bent ones. It's the lowest form that any start reached, even if its bonds changed. Other isomers weren't searched for, and may lie lower.", "energies": "Differences of single points on those structures, with all electrons and scalar relativity (X2C), in x2c-TZVPPall with diffuse s, p and d functions (on H, x2c-TZVPall with a diffuse s). Each electronic state is the lowest found in ωB97X-D3(BJ), and the other methods start from it. Open shells are unrestricted, and so is a singlet where that was found to lower it. The main method is ωB97M-V, whose VV10 term is added after convergence, and B2GP-PLYP is a double hybrid. Each species has the spin that is lowest in ωB97M-V, unless all three other functionals put another lower. PBE0, and r²SCAN more so, tend to spread a hole or an extra electron too widely, which makes such ions too stable. An anion counts only if it holds its electron, in ωB97M-V and at its own structure, since the energy of one that doesn't depends on the basis.", "CCSD(T)": "On BHandHLYP's determinant of the same state, in x2c-QZVPPall with diffuse s to f functions (on H, x2c-TZVPPall with diffuse s and p). The empty orbitals are cut to the natural ones with fillings over about 10⁻⁴, and MP2 adds the rest. The valence is correlated, with the outer core of groups 1 to 12 and the filled d shell of groups 13 and 14. It isn't extrapolated to a complete basis.", "shared_terms": "Every method's value includes the same spin–orbit shift, from two-component X2C with Boettger's screening, in a split-valence basis, with 30% exact and 70% non-collinear Slater exchange, whose spin part is scaled where a transition metal's spin would otherwise change. In tests that scaling itself lowered a state by up to 0.14 eV (2% of an ionisation energy), and which states had it isn't recorded. The shift can also miss much of a degenerate level's lowering, which matters most in small radicals of heavy metals. Adiabatic values and thresholds are for 0 K, with the same unscaled zero-point energies. Vertical ones have none. An affinity is positive where the anion lies below the neutral.", "neutrals_whose_search_was_refined_in_PBE0-D3(BJ)_in_dft": ["ZrCpBr2", "ZrBr2", "Cp"]}, "checks_against_measurements": ["On 24 measured vertical ionisation energies of transition metals' compounds (d⁰ and d¹⁰ halides and oxides, metallocenes and two carbonyls), ωB97M-V is off by a mean of 0.22 eV (2.3%), which passes the limit of 5% that was set beforehand, as do its trends. It had no case like this one, so this counts as unchecked.", "On 23 measured adiabatic ionisation energies of transition metals' compounds (small oxides, carbonyls, Cp compounds and three monofluorides), ωB97M-V is off by a mean of 0.22 eV (2.9%), which passes the limit of 5% that was set beforehand, as do its trends. It had no case like this one, so this counts as unchecked.", "On 36 measured adiabatic electron affinities of transition metals' compounds (mostly oxides and carbonyls, with only two halides), ωB97M-V is off by a mean of 0.20 eV (9.8%), which passes the limit of 12% that was set beforehand, as do its trends. It had no case like this one, so this counts as unchecked.", "On 14 measured vertical detachment energies (two thirds of them of metal halides' closed-shell anions), ωB97M-V is off by a mean of 0.13 eV (2.7%), but that is too few to judge. It gave no value for 1 more. Its mean signed error is -2.0%, and its largest is 0.22 eV. Its differences between related molecules are 17% off, and 5 of the 5 that are clearly not zero have the right sign. The other methods' mean errors are PBE0-D3(BJ) 11.1% on 14, r²SCAN-D4 15.0% on 14, B2GP-PLYP-D3(BJ) 5.4% on 14, CCSD(T) 1.2% on 14.", "On 16 measured thresholds of dissociative ionisation (of halomethanes, three hydrides and three carbonyls), ωB97M-V is off by a mean of 0.25 eV (2.1%), which passes the limit of 3% that was set beforehand, as do its trends. It had no case like this one, so this counts as unchecked.", "Vertical affinities and the other thresholds have no check of their own."], "check_of_the_search": "120 of these molecules, of up to 25 atoms, were drawn at random and calculated again from other starts, with twice the search. Of 63 main-group ones, 59 kept their ionisation energies and adiabatic affinity within 0.05 eV (about 0.5% of an ionisation energy), and in 1 a value changed by over 0.2 eV or only one search found the ion. Of 57 with a transition metal, 54 kept their ionisation energies and adiabatic affinity within 0.05 eV (about 0.5% of an ionisation energy), and in none a value changed by over 0.2 eV or only one search found the ion.", "check_in_a_second_code": "Psi4 1.11 repeated ωB97M-V's single points for 56 small molecules drawn at random, from its own first guess and with no search for the electronic state. Of 99 adiabatic ionisation energies and affinities, 88 agree within 0.02 eV (about 0.2% of an ionisation energy, or 1% of an affinity), and 9 differ by over 0.1 eV. In 8 of those Psi4's total energies are the higher, as they would be if it stopped in a higher state. The median difference is 0.3 meV. ", "doubts": ["Some of these results are doubtful; see the notes after them."], "ionisation": {"vertical_ionisation_energy": {"eV": {"ωB97M-V": 6.95, "PBE0-D3(BJ)": 6.89, "r²SCAN-D4": 6.88, "B2GP-PLYP-D3(BJ)": 6.83, "CCSD(T)": 6.92}, "agreement": "They agree on its sign, and span 0.12 eV (2% of ωB97M-V's).", "of_which_eV": {"spin–orbit": -0.01}}, "adiabatic_ionisation_energy": {"eV": {"ωB97M-V": 6.89, "PBE0-D3(BJ)": 6.82, "r²SCAN-D4": 6.84, "B2GP-PLYP-D3(BJ)": 6.78, "CCSD(T)": 6.88}, "agreement": "They agree on its sign, and span 0.11 eV (2% of ωB97M-V's).", "of_which_eV": {"zero-point": 0.02, "spin–orbit": 0.0}}, "the_ion's_relaxation_from_the_neutral's_structure_in_ωB97M-V_eV": -0.07, "the_orbital_that_is_emptied_in_ωB97M-V": {"percent_on": {"Zr 4d": 77, "Zr 5s": 14, "C 2p": 4}, "rms_radius_Å": 1.6, "without_that_electron_it_is_a": "singlet"}}, "attachment": {"vertical_electron_affinity": {"eV": {"ωB97M-V": 0.83, "PBE0-D3(BJ)": 0.8, "r²SCAN-D4": 0.82, "B2GP-PLYP-D3(BJ)": 0.77, "CCSD(T)": 0.86}, "agreement": "They agree on its sign, and span 0.09 eV (11% of ωB97M-V's).", "of_which_eV": {"spin–orbit": 0.0}}, "adiabatic_electron_affinity": {"eV": {"ωB97M-V": 1.12, "PBE0-D3(BJ)": 1.14, "r²SCAN-D4": 1.15, "B2GP-PLYP-D3(BJ)": 1.02, "CCSD(T)": 1.09}, "agreement": "They agree on its sign, and span 0.13 eV (12% of ωB97M-V's).", "of_which_eV": {"zero-point": 0.06, "spin–orbit": 0.0}}, "anion's_vertical_detachment_energy": {"eV": {"ωB97M-V": 1.28, "PBE0-D3(BJ)": 1.33, "r²SCAN-D4": 1.31, "B2GP-PLYP-D3(BJ)": 1.2, "CCSD(T)": 1.26}, "agreement": "They agree on its sign, and span 0.13 eV (10% of ωB97M-V's).", "of_which_eV": {"spin–orbit": 0.0}}, "the_ion's_relaxation_from_the_neutral's_structure_in_ωB97M-V_eV": -0.24, "the_extra_electron's_orbital_in_the_relaxed_anion_in_ωB97M-V": {"percent_on": {"Zr 4d": 71, "C 2p": 14, "Br 4p": 9, "beyond the free atoms' filled and partly filled shells": 5}, "rms_radius_Å": 1.8, "without_that_electron_it_is_a": "doublet"}}, "breaking": {"a_threshold_is": "The least energy that an electron has to bring, for two parts at rest in their lowest forms. An ion can appear later than that, since no barrier or rate of breaking is calculated, and attachment happens only at the molecule's resonances, which aren't calculated either. A negative threshold means that the step gives out energy. To break a bond into neutrals or an ion pair, an electron usually has to excite the molecule first, which can take several eV more than the energy given. Only the breaks that are listed were calculated, and another, such as one within a ligand or the loss of H2 or HX, may need less.", "breaks": [{"parts": [{"species": "ZrBr2", "name": "zirconium dibromide", "spins": {"ZrBr2": "triplet", "ZrBr2⁺": "doublet", "ZrBr2⁻": "doublet"}, "in_ωB97M-V_eV": {"adiabatic ionisation energy": 7.15, "adiabatic electron affinity": 1.64}}, {"species": "Cp", "name": "cyclopentadienyl radical", "spins": {"Cp": "doublet", "Cp⁺": "triplet", "Cp⁻": "singlet"}, "in_ωB97M-V_eV": {"adiabatic ionisation energy": 8.32, "adiabatic electron affinity": 1.78}}], "thresholds": [{"bond dissociation energy at 0 K": "ZrCpBr2 → ZrBr2 + Cp", "eV": {"ωB97M-V": 4.81, "PBE0-D3(BJ)": 4.73, "r²SCAN-D4": 4.59, "B2GP-PLYP-D3(BJ)": 4.96, "CCSD(T)": 4.94}, "agreement": "They agree on its sign, and span 0.37 eV (8% of ωB97M-V's).", "of_which_eV": {"zero-point": -0.19, "spin–orbit": -0.01}}, {"dissociative ionisation": "e⁻ + ZrCpBr2 → ZrBr2⁺ + Cp + 2 e⁻", "eV": {"ωB97M-V": 11.96, "PBE0-D3(BJ)": 11.85, "r²SCAN-D4": 11.69, "B2GP-PLYP-D3(BJ)": 12.07, "CCSD(T)": 12.11}, "agreement": "They agree on its sign, and span 0.42 eV (4% of ωB97M-V's).", "of_which_eV": {"zero-point": -0.18, "spin–orbit": -0.01}, "dissociation_energy_of_ZrCpBr2⁺_into_these_in_ωB97M-V_eV": 5.07}, {"dissociative ionisation": "e⁻ + ZrCpBr2 → ZrBr2 + Cp⁺ + 2 e⁻", "eV": {"ωB97M-V": 13.13, "PBE0-D3(BJ)": 12.97, "r²SCAN-D4": 12.78, "B2GP-PLYP-D3(BJ)": 13.14, "CCSD(T)": 13.33}, "agreement": "They agree on its sign, and span 0.55 eV (4% of ωB97M-V's).", "of_which_eV": {"zero-point": -0.11, "spin–orbit": -0.01}, "dissociation_energy_of_ZrCpBr2⁺_into_these_in_ωB97M-V_eV": 6.24}, {"dissociative attachment": "e⁻ + ZrCpBr2 → ZrBr2⁻ + Cp", "eV": {"ωB97M-V": 3.17, "PBE0-D3(BJ)": 3.39, "r²SCAN-D4": 3.39, "B2GP-PLYP-D3(BJ)": 3.42, "CCSD(T)": 3.28}, "agreement": "They agree on its sign, and span 0.25 eV (8% of ωB97M-V's).", "of_which_eV": {"zero-point": -0.19, "spin–orbit": -0.03}, "dissociation_energy_of_ZrCpBr2⁻_into_these_in_ωB97M-V_eV": 4.29}, {"dissociative attachment": "e⁻ + ZrCpBr2 → ZrBr2 + Cp⁻", "eV": {"ωB97M-V": 3.03, "PBE0-D3(BJ)": 3.0, "r²SCAN-D4": 2.9, "B2GP-PLYP-D3(BJ)": 3.12, "CCSD(T)": 3.13}, "agreement": "They agree on its sign, and span 0.23 eV (8% of ωB97M-V's).", "of_which_eV": {"zero-point": -0.18, "spin–orbit": -0.01}, "dissociation_energy_of_ZrCpBr2⁻_into_these_in_ωB97M-V_eV": 4.15}, {"ion pair": "e⁻ + ZrCpBr2 → ZrBr2⁺ + Cp⁻ + e⁻", "eV": {"ωB97M-V": 10.18, "PBE0-D3(BJ)": 10.12, "r²SCAN-D4": 10.0, "B2GP-PLYP-D3(BJ)": 10.23, "CCSD(T)": 10.3}, "agreement": "They agree on its sign, and span 0.30 eV (3% of ωB97M-V's).", "of_which_eV": {"zero-point": -0.17, "spin–orbit": -0.01}}]}, {"parts": [{"species": "ZrCpBr", "name": "bromo(cyclopentadienyl)zirconium", "spins": {"ZrCpBr": "triplet", "ZrCpBr⁺": "doublet", "ZrCpBr⁻": "quartet"}, "in_ωB97M-V_eV": {"adiabatic ionisation energy": 6.24, "adiabatic electron affinity": 0.75}}, {"species": "Br", "name": "bromine atom", "spins": {"Br": "doublet", "Br⁺": "triplet", "Br⁻": "singlet"}, "in_ωB97M-V_eV": {"adiabatic ionisation energy": 11.71, "adiabatic electron affinity": 3.23}}], "thresholds": [{"bond dissociation energy at 0 K": "ZrCpBr2 → ZrCpBr + Br", "eV": {"ωB97M-V": 4.42, "PBE0-D3(BJ)": 4.42, "r²SCAN-D4": 4.47, "B2GP-PLYP-D3(BJ)": 4.55, "CCSD(T)": 4.48}, "agreement": "They agree on its sign, and span 0.13 eV (3% of ωB97M-V's).", "of_which_eV": {"zero-point": -0.06, "spin–orbit": -0.15}}, {"dissociative ionisation": "e⁻ + ZrCpBr2 → ZrCpBr⁺ + Br + 2 e⁻", "eV": {"ωB97M-V": 10.66, "PBE0-D3(BJ)": 10.75, "r²SCAN-D4": 10.9, "B2GP-PLYP-D3(BJ)": 10.88, "CCSD(T)": 10.89}, "agreement": "They agree on its sign, and span 0.24 eV (2% of ωB97M-V's).", "of_which_eV": {"zero-point": -0.05, "spin–orbit": -0.15}, "dissociation_energy_of_ZrCpBr2⁺_into_these_in_ωB97M-V_eV": 3.77}, {"dissociative ionisation": "e⁻ + ZrCpBr2 → ZrCpBr + Br⁺ + 2 e⁻", "eV": {"ωB97M-V": 16.13, "PBE0-D3(BJ)": 16.17, "r²SCAN-D4": 16.28, "B2GP-PLYP-D3(BJ)": 16.22, "CCSD(T)": 16.15}, "agreement": "They agree on its sign, and span 0.15 eV (1% of ωB97M-V's).", "of_which_eV": {"zero-point": -0.06, "spin–orbit": -0.2}, "dissociation_energy_of_ZrCpBr2⁺_into_these_in_ωB97M-V_eV": 9.24}, {"dissociative attachment": "e⁻ + ZrCpBr2 → ZrCpBr⁻ + Br", "eV": {"ωB97M-V": 3.67, "PBE0-D3(BJ)": 3.51, "r²SCAN-D4": 3.51, "B2GP-PLYP-D3(BJ)": 3.77, "CCSD(T)": 3.62}, "agreement": "They agree on its sign, and span 0.26 eV (7% of ωB97M-V's).", "of_which_eV": {"zero-point": -0.1, "spin–orbit": -0.15}, "dissociation_energy_of_ZrCpBr2⁻_into_these_in_ωB97M-V_eV": 4.79}, {"dissociative attachment": "e⁻ + ZrCpBr2 → ZrCpBr + Br⁻", "eV": {"ωB97M-V": 1.19, "PBE0-D3(BJ)": 1.16, "r²SCAN-D4": 1.14, "B2GP-PLYP-D3(BJ)": 1.31, "CCSD(T)": 1.22}, "agreement": "They agree on its sign, and span 0.17 eV (14% of ωB97M-V's).", "of_which_eV": {"zero-point": -0.06, "spin–orbit": 0.0}, "dissociation_energy_of_ZrCpBr2⁻_into_these_in_ωB97M-V_eV": 2.31}, {"ion pair": "e⁻ + ZrCpBr2 → ZrCpBr⁺ + Br⁻ + e⁻", "eV": {"ωB97M-V": 7.43, "PBE0-D3(BJ)": 7.49, "r²SCAN-D4": 7.57, "B2GP-PLYP-D3(BJ)": 7.64, "CCSD(T)": 7.63}, "agreement": "They agree on its sign, and span 0.21 eV (3% of ωB97M-V's).", "of_which_eV": {"zero-point": -0.05, "spin–orbit": 0.0}}]}], "notes": ["In ωB97M-V the lowest dissociative ionisation here is e⁻ + ZrCpBr2 → ZrCpBr⁺ + Br + 2 e⁻, at 10.66 eV. It's the lowest in the other methods too.", "In ωB97M-V the lowest dissociative attachment here is e⁻ + ZrCpBr2 → ZrCpBr + Br⁻, at 1.19 eV. It's the lowest in the other methods too."]}, "structures": [{"species": "ZrCpBr2", "spin": "doublet", "⟨S²⟩_in_ωB97M-V": 0.75, "in_ωB97X-D3(BJ)": {"parts": [{"part": "Zr", "count": 1, "Hirshfeld_charge_e": 0.41, "Hirshfeld_spin": 0.86}, {"part": "Cp", "count": 1, "distances_Å": {"Zr–C": [2.433, 2.445, 2.447, 2.484, 2.485]}, "Hirshfeld_charge_e": 0.04, "Hirshfeld_spin": 0.11}, {"part": "Br", "count": 2, "distances_Å": {"Zr–Br": 2.51}, "Hirshfeld_charge_e": -0.22, "Hirshfeld_spin": 0.01}], "angles_degrees": {"Br–Zr–Br": [119], "Br–Zr–Cp": [119, 122]}, "zero_point_energy_eV": 2.36, "atoms_Å": "Zr 0.000 0.000 0.000; C 1.751 -1.699 0.469; C 1.613 -1.641 -0.936; C 0.298 -2.065 -1.274; C -0.368 -2.404 -0.063; C 0.524 -2.162 1.018; H 2.633 -1.399 1.036; H 2.370 -1.286 -1.637; H -0.112 -2.146 -2.280; H -1.396 -2.756 0.023; H 0.317 -2.332 2.075; Br -2.447 0.490 0.271; Br 1.614 1.923 -0.098"}}, {"species": "ZrCpBr2⁺", "spin": "singlet", "spins_relaxed": ["singlet", "triplet"], "starts_relaxed": {"by the learned potential": 44, "by DFT": 4}, "in_ωB97X-D3(BJ)": {"parts": [{"part": "Zr", "count": 1, "Hirshfeld_charge_e": 0.76}, {"part": "Cp", "count": 1, "distances_Å": {"Zr–C": [2.421, 2.424, 2.438, 2.451, 2.452]}, "Hirshfeld_charge_e": 0.34}, {"part": "Br", "count": 2, "distances_Å": {"Zr–Br": 2.435}, "Hirshfeld_charge_e": -0.05}], "angles_degrees": {"Br–Zr–Br": [116], "Br–Zr–Cp": [119]}, "zero_point_energy_eV": 2.376, "atoms_Å": "Zr 0.000 0.000 0.000; C 1.129 0.405 -2.107; C -0.150 0.997 -2.235; C -0.235 2.057 -1.287; C 1.011 2.150 -0.606; C 1.848 1.117 -1.095; H 1.503 -0.444 -2.684; H -0.939 0.675 -2.917; H -1.097 2.714 -1.137; H 1.268 2.864 0.178; H 2.868 0.909 -0.765; Br 1.026 0.001 2.209; Br -0.943 -2.127 -0.719"}}, {"species": "ZrCpBr2⁻", "spin": "triplet", "⟨S²⟩_in_ωB97M-V": 2.0, "spins_relaxed": ["singlet", "triplet"], "electronic_energies_of_other_low_spins_over_this_one_eV": {"singlet": {"ωB97M-V": 0.13, "PBE0-D3(BJ)": 0.19, "r²SCAN-D4": 0.15, "B2GP-PLYP-D3(BJ)": 0.1, "note": "This is a mixture of spins (⟨S²⟩ is 0.59 in ωB97M-V), so the pure singlet's gap may differ much."}}, "starts_relaxed": {"by the learned potential": 44, "by DFT": 4}, "in_ωB97X-D3(BJ)": {"parts": [{"part": "Zr", "count": 1, "Hirshfeld_charge_e": 0.18, "Hirshfeld_spin": 1.49}, {"part": "Cp", "count": 1, "distances_Å": {"Zr–C": [2.414, 2.416, 2.456, 2.458, 2.488]}, "Hirshfeld_charge_e": -0.39, "Hirshfeld_spin": 0.38}, {"part": "Br", "count": 2, "distances_Å": {"Zr–Br": 2.639}, "Hirshfeld_charge_e": -0.4, "Hirshfeld_spin": 0.07}], "angles_degrees": {"Br–Zr–Br": [110], "Br–Zr–Cp": [122, 128]}, "zero_point_energy_eV": 2.305, "atoms_Å": "Zr 0.000 0.000 0.000; C 1.649 -1.685 0.516; C 1.521 -1.642 -0.909; C 0.212 -2.107 -1.248; C -0.448 -2.447 -0.039; C 0.419 -2.179 1.052; H 2.531 -1.401 1.091; H 2.287 -1.317 -1.614; H -0.197 -2.205 -2.254; H -1.486 -2.775 0.044; H 0.196 -2.345 2.106; Br -2.550 0.617 0.282; Br 1.451 2.190 -0.108"}}], "notes_on_the_results": {"doubts": ["The singlet of ZrCpBr2⁻ lies too close to its triplet to be sure of its spin.", "The methods disagree on the spin of ZrBr2⁻: the quartet is lower in PBE0-D3(BJ) and r²SCAN-D4, by up to 0.22 eV. The relaxed ZrBr2⁻ is taken as the doublet in every method.", "The doublet of ZrCpBr⁻ lies too close to its quartet to be sure of its spin.", "In ωB97M-V, ZrCpBr2⁻ at the neutral's structure is a mixture of spins (⟨S²⟩ is 0.49, against 0.00 for a pure singlet), and no energy is corrected for that."]}, "run_times": ["ωB97X-D3(BJ) relaxations of a neutral species, with its vibrations, and its single points in four functionals and with spin–orbit coupling, and its ions at that structure, its Hartree–Fock orbitals and its dipole in small fields, in PySCF, 2 runs (12 to 13 atoms): 1,759 to 2,968 s each on 8 vCPUs (AMD EPYC).", "CCSD(T) in a quadruple-zeta basis, in PySCF, 6 runs (13 atoms): 750 to 20,035 s each on 32 vCPUs (AMD EPYC, Intel Xeon).", "search over the ions' shapes, conformers and spins, with the learned potential OrbMol-v2, 4 runs (3 to 13 atoms): 19 to 87 s each on 4 vCPUs (AMD EPYC, Intel Xeon).", "ωB97X-D3(BJ) relaxations of a cation, with its vibrations, and its single points in four functionals and with spin–orbit coupling, in PySCF, 2 runs (12 to 13 atoms): 1,292 to 2,582 s each on 8 vCPUs (AMD EPYC).", "ωB97X-D3(BJ) relaxations of an anion, with its vibrations, and its single points in four functionals and with spin–orbit coupling, in PySCF, 2 runs (12 to 13 atoms): 2,345 to 3,064 s each on 8 vCPUs (AMD EPYC).", "ωB97X-D3(BJ) relaxations of a neutral species, with its vibrations, and its single points in four functionals and with spin–orbit coupling, and its ions at that structure, its Hartree–Fock orbitals and its dipole in small fields, in PySCF, 3 runs (1 to 10 atoms): 18 to 858 s each on 4 vCPUs (AMD EPYC).", "CCSD(T) in a quadruple-zeta basis, in PySCF, 6 runs (3 to 10 atoms): 145 to 982 s each on 8 vCPUs (AMD EPYC, Intel Xeon).", "ωB97X-D3(BJ) relaxations of a cation, with its vibrations, and its single points in four functionals and with spin–orbit coupling, in PySCF, 3 runs (1 to 10 atoms): 17 to 801 s each on 4 vCPUs (AMD EPYC).", "ωB97X-D3(BJ) relaxations of an anion, with its vibrations, and its single points in four functionals and with spin–orbit coupling, in PySCF, 3 runs (1 to 10 atoms): 22 to 1,510 s each on 4 vCPUs (AMD EPYC).", "search over shapes, conformers and spins, with the learned potential OrbMol-v2 (12 atoms): 42 s on 4 vCPUs (AMD EPYC).", "CCSD(T) in a quadruple-zeta basis, in PySCF, 6 runs (12 atoms): 3,331 to 5,983 s each on 16 vCPUs (AMD EPYC, Intel Xeon).", "CCSD(T) in a quadruple-zeta basis, in PySCF, 3 runs (1 atoms): 13 to 16 s each on 4 vCPUs (AMD EPYC).", "a repeat of two charges' ωB97M-V single points, for the orbital between them, in PySCF (13 atoms): 348 s on 8 vCPUs (AMD EPYC)."]}